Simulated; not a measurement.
{"material": "amorphous As₅Te₄₉Se₄₆", "nominal_atomic_percent": {"As": 5.0, "Se": 46.0, "Te": 49.0}, "how_its_cells_were_made": "A learned potential (a NEP) cooled 6 melts of about 99 atoms (starting temperature 1200 K) at 0.7 K/ps, under 0.3 GPa, and another, PET-MAD, annealed them. VASP, in r²SCAN+rVV10 without spin, then relaxed each glass's atoms and volume at 0 K. The melts were cooled under a load, which was chosen to bring six trial glasses near their measured densities. So fast a quench leaves more disorder than a real glass has, and the composition may really crystallise or unmix.", "cell": "Number 3 of 6. One cell's values scatter about the glass's.", "atoms_in_the_cell": {"As": 4, "Se": 45, "Te": 48}, "structure": {"method": "A learned potential's quench, last relaxed in r²SCAN+rVV10 by our DFT code.", "cubic_cell_side_angstrom": 14.878, "positions_angstrom": {"As": [[2.19, 5.04, 2.02], [2.66, 10.64, 6.32], [5.88, 7.72, 12.76], [10.24, 14.47, 2.14]], "Se": [[12.86, 0.49, 6.24], [5.53, 13.22, 8.64], [13.26, 5.26, 0.55], [10.03, 10.94, 3.42], [9.92, 4.12, 10.84], [11.01, 7.63, 0.27], [7.19, 3.58, 5.17], [13.86, 14.79, 10.87], [13.31, 0.7, 3.92], [6.04, 11.0, 1.58], [2.99, 0.47, 11.96], [4.96, 4.5, 10.77], [8.39, 5.99, 7.97], [3.76, 4.85, 3.81], [9.25, 1.69, 2.98], [12.53, 9.33, 14.85], [9.36, 0.59, 9.32], [11.26, 8.35, 10.49], [13.75, 3.28, 12.24], [5.11, 2.77, 14.31], [11.75, 4.3, 5.4], [9.47, 9.68, 7.19], [3.32, 8.4, 5.73], [4.15, 12.12, 5.05], [0.94, 10.56, 4.55], [5.44, 7.06, 10.52], [0.88, 2.92, 11.1], [6.49, 1.23, 13.01], [7.47, 2.17, 1.52], [2.49, 11.02, 10.05], [0.97, 13.94, 14.02], [12.32, 10.15, 11.61], [2.16, 1.24, 2.54], [8.2, 8.29, 12.28], [13.6, 7.81, 5.49], [14.56, 7.02, 12.53], [4.78, 9.93, 12.78], [13.97, 12.12, 8.03], [0.27, 1.34, 9.43], [1.23, 7.26, 2.19], [3.85, 7.81, 8.02], [3.77, 5.55, 0.26], [0.74, 10.12, 13.78], [9.71, 14.59, 14.74], [8.29, 14.33, 11.19]], "Te": [[6.36, 12.3, 6.28], [3.2, 2.8, 8.27], [9.88, 12.9, 6.93], [0.09, 12.25, 12.36], [7.55, 5.6, 2.5], [9.52, 11.73, 14.56], [10.46, 11.88, 11.93], [4.73, 1.62, 10.41], [12.3, 13.75, 9.13], [12.87, 5.51, 11.34], [8.68, 8.84, 14.76], [4.08, 1.3, 6.12], [0.7, 9.35, 9.44], [13.79, 6.59, 2.99], [7.85, 8.35, 8.7], [10.26, 2.42, 12.72], [11.52, 3.7, 1.53], [4.04, 13.04, 12.19], [0.86, 10.77, 1.37], [6.32, 9.59, 3.73], [13.71, 3.31, 3.83], [8.24, 2.85, 9.3], [4.6, 10.16, 8.68], [12.56, 4.4, 7.73], [4.01, 9.97, 0.33], [8.57, 8.03, 3.39], [14.4, 6.57, 7.53], [1.59, 7.16, 10.86], [1.98, 5.32, 5.62], [6.24, 5.38, 6.65], [0.65, 2.33, 0.83], [5.35, 7.18, 1.4], [0.84, 13.64, 6.93], [5.95, 0.41, 2.87], [10.32, 0.71, 6.1], [6.21, 13.7, 13.87], [7.44, 12.2, 10.09], [13.8, 0.27, 0.2], [13.01, 10.95, 1.98], [0.76, 2.89, 5.94], [9.26, 4.15, 14.7], [11.71, 8.65, 8.02], [0.59, 13.1, 4.23], [11.69, 11.7, 5.25], [8.33, 12.9, 3.12], [6.49, 4.37, 12.87], [3.94, 14.82, 1.07], [6.79, 1.4, 6.56]]}}, "density": {"method": "The volume that VASP's r²SCAN+rVV10 gave after the learned potential's quench.", "known_error": "It was about 4% under the measured density in 32 chalcogenide glasses and films.", "g_per_cm3": 5.03}, "thermal_conductivity": {"method": "Calculated by the harmonic theory of Allen and Feldman, in r²SCAN+rVV10 without spin, by our plane-wave PAW DFT code. That relaxed the cell's atoms again at its volume, to 0.003 eV/Å, and found its force constants by perturbation theory, at 300 eV and Γ. They were interpolated to 4×4×4 wavevectors, with the long-ranged forces of the Born charges. A mode's diffusivity sums its couplings to the others by the heat flux, and we gave that sum's delta function a Gaussian's standard deviation of 0.29 meV, which is four spacings of the lower half of the modes. The modes have Bose–Einstein statistics, and the structure is frozen at every temperature. Anharmonicity, the long free paths of sound waves, any electrons' heat and a film's interfaces are left out.", "known_error": "It usually reads low, and it failed its check on changes. For about 35 chalcogenide glasses and films at room temperature, it gave a median of about 0.75 of the measured value, and 0.6 to 1.15 for eight in ten. Most bulk selenides read about 0.7, as did Ge₂Sb₂Te₅, the best-measured film, while one laboratory's films and two Te-rich glasses mostly read high. It followed the changes among bulk Ge–Ga–Se glasses, but among like tellurides it did worse than assuming none. Other temperatures are unchecked, and many such glasses soften or crystallise below 600 K.", "at_300_k_w_per_m_k": 0.132, "along_x_y_and_z_at_300_k_w_per_m_k": [0.123, 0.14, 0.133], "by_temperature_w_per_m_k": {"100 K": 0.125, "150 K": 0.129, "200 K": 0.13, "250 K": 0.131, "300 K": 0.132, "400 K": 0.132, "500 K": 0.132, "600 K": 0.132}}, "dielectric_response": {"method": "Perturbation theory in r²SCAN+rVV10 by our DFT code, on one shifted k-point, with the ions' part from the harmonic modes at Γ. One soft mode can dominate that part in a cell.", "known_error": "These weren't checked against measurements, and defect levels in a quenched cell's gap can inflate them. In 99 chalcogenide cells the electronic constant was a median 6% above that of a method in VASP, and the static one 9%. In this cell, the program warned that the k-points may be too few for this response.", "electronic_dielectric_constant": 12.9, "static_dielectric_constant": 24.1, "mean_born_charges_e": {"As": 1.86, "Se": -0.73, "Te": 0.53}}, "run_times": ["r²SCAN+rVV10 relaxation, perturbation theory with a field and Allen–Feldman sums in our DFT code (97 atoms): 1,176 s on 16 vCPUs (AMD EPYC)."]}